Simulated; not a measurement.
{"formula": "CaO2", "space_group": "C2/c", "property": "point defect", "of": {"defect": "interstitial H"}, "method": {"name": "r²SCAN supercell at one k-point, searched from several starting structures in PBEsol, corrected for its size, and set against HSE06's band edges", "program": "VASP 6.6.1, with our DFT code for the band edges and the permittivity, and pydefect 0.10.1 for the correction", "known_error": "Hydrogen's levels were 0.07 eV from measured ones on average in eight semiconductors, though in wide gaps it came out deep where a shallow state is also seen, and localised holes were up to 0.8 eV too deep; formation energies were 0.5 eV off for Schottky and Frenkel pairs, nearly all in halides, and a like calculation of neutral oxygen vacancies was 0.8 eV off."}, "notes": ["Charges from +1 to −1 were calculated, in a supercell of 72 atoms whose images lie 10.6 Å apart. There, at one mean-value k-point, away from Γ, VASP relaxed nine defect structures with PBEsol, and then, with r²SCAN, the best at each charge that the defect held. A relaxation stops, often at its first step in the second functional, once it is predicted to gain under 4 meV more in the first or 8 meV in the second, and that gain is counted. One that runs out of steps may have up to 50 meV left. The size correction (after Kumagai and Oba) uses a static permittivity of 7.7 to 9.2 by axis.", "The remaining notes are on the crystal's structure and ground state.", "The gap in r²SCAN is typically 20 to 30% too narrow, by our tests."], "caution": "Some of these results are doubtful; see the notes after them.", "structure": {"cell": {"a": 6.768, "b": 3.636, "c": 6.995, "beta": 118.15}, "sites": [["Ca", "4e", 0, 0.1422, 0.25], ["O", "8f", 0.2434, 0.1434, 0.0879]], "relaxed_in": "r²SCAN", "starting_structure": "a calculated one from the Open Quantum Materials Database"}, "values": {"host_band_gap_eV": 5.17, "stable_charges": [0, -1], "further_charges_may_be_stable": true, "transition_levels": [{"charges": "0/-1", "above_valence_band_eV": 1.59, "below_conduction_band_eV": 3.58, "kind": "hole localised at the defect"}], "formation_energy_with_fermi_level_at_valence_band_top_eV": {"+1": 1.22, "0": 1.08, "-1": 2.67}, "formation_energy_with_fermi_level_in_mid_gap_eV": 0.09, "growth_for_these_energies": {"chemical_potentials_from_elements_at_0_K_eV": {"H": -1.81}, "in_equilibrium_with": ["solid CaO from the Materials Project", "solid Ca(OH)₂ from the Materials Project"]}, "unpaired_electrons": {"0": 1, "-1": 0}, "capture_of_a_carrier": {"charge_before": 0, "captures": "electron", "zero_phonon_line_eV": 3.58, "relaxation_energy_eV": 1.29, "mean_phonon_energy_meV": 91, "huang_rhys_factor": 14.1, "classical_barrier_to_nonradiative_capture_eV": 1.02, "emission_peak_if_radiative_eV": 2.29, "emission_width_at_300_K_eV": 0.83}}, "ground_state": {"method": "r²SCAN", "program": "our DFT code", "energy_above_hull_meV_per_atom": 0, "magnetic_order": "none"}, "notes_on_the_results": {"notes": ["Aligned by the mean electrostatic potential, HSE06's valence-band top lies 0.82 eV below r²SCAN's, and its conduction-band bottom 0.77 eV above r²SCAN's, whose gap is 3.57 eV with the supercell's settings. Unless it is said below, a deep level stays put while those edges move, so its depth changes by that edge's shift.", "At the level (0/−1) the hole is localised on a bonded pair of O that were 1.49 Å apart. Its energy is taken from the orbital that it empties, in the distorted cell with that orbital filled, since r²SCAN would spread it out, and moves with the valence-band top from r²SCAN to HSE06. It isn't known whether the defect can turn positive, since no starting structure put a second hole into the first one's distortion.", "At a charge of −1, it has 2 O at 1.14 to 1.19 Å. At a charge of 0 the defect has the localised hole. It is shared by two O that were already bonded, and hold 49% and 31% of its orbital. Their bond shortens from 1.49 to 1.37 Å. The first O's 4 bonds to Ca, of 2.29 to 2.48 Å, lengthen by between 0.08 and 0.25 Å.", "At a charge of +1 it or the atoms near it can rearrange, but the best such structure that was found misses being stable by 0.14 eV where it comes nearest: it has 1 O at 0.98 Å.", "By these energies the crystal can't form from O₂ at 1000 K and 1 bar (−1.10 eV for O), so the growth that needs the least of that gas is taken, whether or not it is the best. From H₂ gas at 1000 K and 1 bar, whatever else that would form, H⁺ costs 0.12 eV with the Fermi level at the valence-band top.", "At a charge of 0 the defect can capture an electron from the conduction-band bottom, which frees 3.58 eV. The atoms then move, by 2.5 amu^½ Å in mass-weighted distance, and give 1.29 eV to phonons, so the emission peaks at 2.29 eV. Of that relaxation, 0.38 eV is the correction for the cell's size, mostly for the ions' polarisation beyond it. The motion and its forces are only those within the cell. By the forces that set off that motion, the phonons' mean energy is 91 meV, and so the Huang–Rhys factor is 14. That makes the band 0.81 eV wide at half its height in the cold, and 0.83 eV at 300 K. The two states' parabolas cross 1.0 eV up, which is the classical barrier to capture without light. Any error in HSE06's gap passes into these energies. Stiff modes rule the phonons' mean energy, so the Huang–Rhys factor is a lower bound. The electron is taken from its band's edge, though by this method it first traps itself in this crystal, by 2.43 eV, which would lower the zero-phonon line by as much. In our tests in GaN, this method's emission peaks were 0.15 to 0.9 eV too low.", "By this method a hole also traps itself in the perfect crystal, by 0.79 eV, so no more than the rest of its depth binds it to the defect.", "Steam and hydrogen's other gaseous compounds are counted only as solids at 0 K, so in a crystal that hydrogen reduces easily the true formation energy is higher. With the Fermi level less than 2.50 eV below the conduction-band bottom its energy is below zero, so it would form until it had pushed the Fermi level back.", "Only the nearest neighbours are listed, so longer bonds may be left out. HSE06 often makes so wide a gap too narrow, by a few tenths of an eV or, in the widest, by over 2 eV, so levels may lie further from one edge or both than is given, and one just inside the true gap may be missed. The edges' error also passes into the formation energies of charged states, and of those with a shallow or localised carrier.", "Another form of this crystal is 4 meV per atom lower, so this one may be unstable to a distortion that this supercell can't hold."]}, "run_times": {"this_property": ["Our DFT code, r²SCAN single point (6 atoms, 128 k-points): 6 s on 4 vCPUs (AMD EPYC).", "Our DFT code, HSE06 single point with band energies (6 atoms, 64 k-points, bands at 2 k-points): 16 s on 16 vCPUs (AMD EPYC).", "Our DFT code, r²SCAN single point with band energies (6 atoms, 256 k-points, bands at 4 k-points): 6 s on 4 vCPUs (AMD EPYC).", "Our DFT code, r²SCAN DFPT Γ-point phonons, permittivity and Born charges with their ground state (6 atoms, 128 k-points, further k-points of its own for the field's response): 12 s on 16 vCPUs (AMD EPYC).", "pydefect, finite-size charge corrections, 18 runs: 2 to 4 s each on 4 vCPUs (AMD EPYC), summing to 45 s.", "Its runs, timed or not, include those on the perfect crystal, and any on an element, but not those behind its hull of competing phases."]}}